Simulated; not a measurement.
{"property": "hyperfine couplings of a paramagnetic defect, as ESR and ENDOR would see them", "host": "wurtzite ZnO", "formula": "ZnO", "defect": "Te on a site of O", "symbol": "Te_O", "charge": 1, "spin_S": "1/2", "method": "Every coupling is calculated by DFT, and not measured, in the plane-wave PAW program VASP 6.6.1 (a patched build), with the tensors as in Szász, Hornos, Marsman and Gali (Phys. Rev. B 88, 075202). Each is under its method's name: the screened hybrid HSE06; DD-PBE0, an unscreened hybrid with a share of 1/ε∞ = 0.229 of exact exchange (with ε∞ from r²SCAN in our DFT code); the meta-GGA r²SCAN; or the GGA PBEsol. With less exact exchange a trapped carrier tends to spread further. The cell has 140 sites, on r²SCAN's lattice from our DFT code, with the Γ point alone, a cutoff of 400 eV and the PAW files O, Te_GW and Zn_GW. The starting structure and the spin came from an earlier search over sites, shapes and spins, in r²SCAN and HSE06 in our DFT code. HSE06 relaxed it at that spin, aiming at forces under 0.05 eV/Å. Each method was then made self-consistent at that one structure and spin, from HSE06's orbitals. To show the one k-point's error, which is probably smaller in the hybrids, PBEsol was also run on a 2×2×2 Monkhorst–Pack mesh. The contact term includes VASP's perturbative term for the core's polarisation at O, which VASP finds with a GGA's potential in every method. It leaves out the frozen core's polarisation at Te and Zn. The calculation is scalar-relativistic, with no spin–orbit coupling, and so has no g shift and no orbital term. It has no vibrations either. Nuclear spins, moments and abundances are from EasySpin's table, after Stone (IAEA INDC(NDS)-0658 and 0650). For Zn the quadrupole moment is from Stone's later table (INDC(NDS)-0833).", "lab_check": "For nuclei other than transition-metal guests' own, the method passed its check against 73 measured couplings of 45 centres: HSE06's median error in a coupling's size was 7%, with 65 within 30%. DD-PBE0's was 7%, r²SCAN's 10% and PBEsol's 19%. HSE06's median error in 16 measured quadrupole couplings' sizes was 8%, and 58 of 71 centres had the point group of their source's model. Signs weren't checked, and many of the measured values were read from abstracts or from others' tables. Another 8 measured centres have no finished calculation.", "known_error": "In tests in HSE06 on a few centres, the largest coupling of the atom with the most spin changed by up to 7% in a cell twice as large (5 centres, in SiC, AlN, Si₃N₄ and HfO₂), by up to 3% with a higher cutoff and finer grids (9 centres), and by under 1% when relaxed further (10). In the first two of those tests, weaker couplings changed by up to 11% and 6%. All of those were at the Γ point. For five more centres in smaller cells of InGaZnO₄, In₂O₃ and ZnO, three of them at a mean-value point, the higher cutoff and finer grids changed none by over 4%. In narrower gaps the spin reaches further, and the errors are larger: for Se⁺ in Si, in PBEsol, 512 sites on a mesh changed the nearest Si's coupling by about 20%, and a weaker one by over a factor of two. Each PAW file was tested on a few small radicals or free ions, against all-electron X2C in PySCF in the same functional, with the coupling's operator by our own code. Each isotope below has VASP's error in a for the worst test with s-like spin, and for the worst with pure p or d spin, whose a comes from polarisation alone, where there was such a test. Those errors are percentages of the all-electron HSE06 value, and a positive one lies on the side away from zero. With p or d spin, much of r²SCAN's and PBEsol's difference from HSE06 in a is this error in the core's treatment, so b and the atoms' spins compare the functionals more fairly. The field gradients weren't tested in that way. Quadrupole couplings of B, Zn, Ga, Ge and In may be somewhat off. Searching 47 defects again, with three times the random moves, found a state that was over 0.1 eV lower at 5 of their 154 stable charges (3%), all in oxides.", "definitions": "Couplings are for H = S·A·I, with the state's whole spin S, and include the sign of the isotope's magnetic moment. The isotropic part a is the contact term. The axial part b is half of the dipolar principal value of largest size, so an axial tensor has a + 2b along its axis and a − b across it. At g = 2, 28.0 MHz splits a line by 1 mT. Vzz is the electric field gradient's principal value of largest size, and η is |Vxx − Vyy|/|Vzz|. In the methods other than HSE06, b and Vzz are from the principal values whose axes lie nearest to HSE06's. An atom's spin is the net spin, in electrons, of all the space that is nearer to it than to any other atom, so a vacancy's is shared among its neighbours. The parts by angular momentum are those within its PAW sphere, which misses much of a diffuse orbital and can take in some of a neighbour's. Places are in Å from the defect's middle. They and the axes are in the Cartesian frame of the primitive cell below. A small v is a vacancy.", "structure_in_HSE06": {"in_words": "One Te lies on a 4-fold site of O, with 4 Zn at 2.51 to 2.64 Å and 2 O at 3.18 to 3.21 Å.", "atoms_as_element_x_y_z_spin": ["Te 0.00 0.00 0.00 0.52", "Zn 2.01 -1.17 0.94 0.00", "Zn 0.03 2.35 0.93 0.02", "Zn -2.03 -1.22 0.90 0.03", "Zn -0.03 0.00 -2.64 0.06"]}, "spin_on_all_atoms_by_element": {"HSE06": {"O": 0.34, "Te": 0.52, "Zn": 0.14}, "DD-PBE0": {"O": 0.34, "Te": 0.52, "Zn": 0.14}, "r²SCAN": {"O": 0.39, "Te": 0.46, "Zn": 0.15}, "PBEsol": {"O": 0.43, "Te": 0.4, "Zn": 0.17}, "PBEsol on the mesh": {"O": 0.42, "Te": 0.4, "Zn": 0.17}}, "isotopes": {"¹²⁵Te": {"I": "1/2", "γ/2π_MHz/T": -13.545, "natural_abundance_percent": 7.07, "tests_on_radicals": {"with s-like spin": {"all_electron_a_in_HSE06_MHz": -3150, "VASP's_error_percent": {"HSE06": -4, "r²SCAN": -17, "PBEsol": 0}}, "with pure p spin": {"all_electron_a_in_HSE06_MHz": 307, "VASP's_error_percent": {"HSE06": 92, "r²SCAN": 212, "PBEsol": 50}}, "VASP's_error_in_b_in_HSE06_percent": 3}}, "¹⁷O": {"I": "5/2", "γ/2π_MHz/T": -5.774, "Q_barn": -0.0256, "natural_abundance_percent": 0.038, "tests_on_radicals": {"with s-like spin": {"all_electron_a_in_HSE06_MHz": -275, "VASP's_error_percent": {"HSE06": 3, "r²SCAN": 15, "PBEsol": 6}}, "with pure p spin": {"all_electron_a_in_HSE06_MHz": -58.8, "VASP's_error_percent": {"HSE06": 5, "r²SCAN": 69, "PBEsol": 19}}, "VASP's_error_in_b_in_HSE06_percent": 2}}, "⁶⁷Zn": {"I": "5/2", "γ/2π_MHz/T": 2.669, "Q_barn": 0.122, "natural_abundance_percent": 4.1, "tests_on_radicals": {"with s-like spin": {"all_electron_a_in_HSE06_MHz": 577, "VASP's_error_percent": {"HSE06": -2, "r²SCAN": -1, "PBEsol": 0}}, "VASP's_error_in_b_in_HSE06_percent": 3}}}, "about_the_shells": "No symmetry was imposed on the runs. The approximate point group has those of the crystal's operations that keep the nearby atoms within 0.07 Å (0.2 Å in a flexible network, if its bonds match), and the main spins and their couplings within 15%, in HSE06 or on a mesh if one was run. Spins and tensors are averaged over it, since the supercell and its k-point often have less symmetry than the defect. Where they split like nuclei by more than that, the group found is too low. A shell is the nuclei of one element that lie about as far from the defect's middle and whose principal values match within about 5% of the largest, by symmetry or by chance. Its values are their mean, and its place, neighbours and axis are those of one of them. Only the defect's own atoms, those with the most spin and the most strongly coupled are given, and none that lies nearly as close to the defect's image in the next cell. The values are for one frozen structure, whose spin can be gathered on fewer atoms than ESR finds. A real centre that hops or tunnels between like distortions shows their average, and one on another of the host's sites may differ.", "approximate_point_group": "C1", "shells": [{"nucleus": "¹²⁵Te", "count": 1, "role": "the defect's own and the one with the most spin in HSE06", "place_Å": "0.00 0.00 0.00", "neighbours": "4 Zn at 2.51 to 2.64 Å", "spin_on_each_atom": {"HSE06": 0.524, "DD-PBE0": 0.518, "r²SCAN": 0.46, "PBEsol": 0.401, "PBEsol on the mesh": 0.403}, "spin_in_its_sphere_in_HSE06": {"s": 0.007, "p": 0.46}, "isotropic_a_MHz": {"HSE06": 379, "DD-PBE0": 382, "PBEsol": 168, "PBEsol on the mesh": 179}, "axial_b_MHz": {"HSE06": -768, "DD-PBE0": -761, "r²SCAN": -670, "PBEsol": -589, "PBEsol on the mesh": -581}, "principal_values_in_HSE06_MHz": [-1158, 1150, 1145], "axis_of_b_in_HSE06": "-0.29 0.01 0.96"}, {"nucleus": "¹⁷O", "count": 1, "place_Å": "1.66 -0.96 -2.54", "from_the_nearest_atom_with_the_most_spin_Å": 3.18, "neighbours": "4 Zn at 1.95 to 2.01 Å", "spin_on_each_atom": {"HSE06": 0.088, "DD-PBE0": 0.088, "r²SCAN": 0.093, "PBEsol": 0.091, "PBEsol on the mesh": 0.087}, "spin_in_its_sphere_in_HSE06": {"s": 0.004, "p": 0.074}, "isotropic_a_MHz": {"HSE06": -28.1, "DD-PBE0": -27.4, "r²SCAN": -28.6, "PBEsol": -19.1, "PBEsol on the mesh": -19.4}, "core's_part_of_a_in_HSE06_MHz": 12.1, "axial_b_MHz": {"HSE06": -14.2, "DD-PBE0": -14.2, "r²SCAN": -14.9, "PBEsol": -14.0, "PBEsol on the mesh": -13.4}, "principal_values_in_HSE06_MHz": [-56.5, -13.9, -13.8], "axis_of_b_in_HSE06": "-0.62 0.37 0.69", "quadrupole_coupling_eQVzz/h_MHz": {"HSE06": -1.33, "DD-PBE0": -1.34, "r²SCAN": -1.25, "PBEsol": -1.24, "PBEsol on the mesh": -1.27}, "η_in_HSE06": 0.22}, {"nucleus": "⁶⁷Zn", "count": 1, "place_Å": "-0.03 0.00 -2.64", "from_the_nearest_atom_with_the_most_spin_Å": 2.64, "neighbours": "3 O at 1.94 to 1.95 Å and 1 Te at 2.64 Å", "spin_on_each_atom": {"HSE06": 0.063, "DD-PBE0": 0.063, "r²SCAN": 0.058, "PBEsol": 0.056, "PBEsol on the mesh": 0.059}, "spin_in_its_sphere_in_HSE06": {"s": -0.008, "p": 0.006, "d": 0.033}, "isotropic_a_MHz": {"HSE06": -34.0, "DD-PBE0": -33.5, "r²SCAN": -33.2, "PBEsol": -16.5, "PBEsol on the mesh": -17.0}, "axial_b_MHz": {"HSE06": 6.25, "DD-PBE0": 6.31, "r²SCAN": 6.03, "PBEsol": 5.42, "PBEsol on the mesh": 5.64}, "principal_values_in_HSE06_MHz": [-40.4, -40.0, -21.4], "axis_of_b_in_HSE06": "-0.01 0.00 1.00", "quadrupole_coupling_eQVzz/h_MHz": {"HSE06": 30.1, "DD-PBE0": 30.1, "r²SCAN": 28.9, "PBEsol": 27.7, "PBEsol on the mesh": 28.0}, "η_in_HSE06": 0.15}, {"nucleus": "¹⁷O", "count": 1, "place_Å": "0.01 1.94 -2.56", "from_the_nearest_atom_with_the_most_spin_Å": 3.21, "neighbours": "4 Zn at 1.94 to 2.00 Å", "spin_on_each_atom": {"HSE06": 0.059, "DD-PBE0": 0.06, "r²SCAN": 0.059, "PBEsol": 0.057, "PBEsol on the mesh": 0.059}, "spin_in_its_sphere_in_HSE06": {"s": 0.003, "p": 0.051}, "isotropic_a_MHz": {"HSE06": -18.5, "DD-PBE0": -18.2, "r²SCAN": -17.7, "PBEsol": -11.7, "PBEsol on the mesh": -12.3}, "core's_part_of_a_in_HSE06_MHz": 8.3, "axial_b_MHz": {"HSE06": -9.84, "DD-PBE0": -9.92, "r²SCAN": -9.85, "PBEsol": -9.07, "PBEsol on the mesh": -9.29}, "principal_values_in_HSE06_MHz": [-38.2, -8.71, -8.61], "axis_of_b_in_HSE06": "-0.03 0.76 -0.65", "quadrupole_coupling_eQVzz/h_MHz": {"HSE06": -1.63, "DD-PBE0": -1.63, "r²SCAN": -1.59, "PBEsol": -1.6, "PBEsol on the mesh": -1.58}, "η_in_HSE06": 0.29}, {"nucleus": "¹⁷O", "count": 1, "place_Å": "-1.63 -0.97 2.79", "from_the_nearest_atom_with_the_most_spin_Å": 3.37, "neighbours": "4 Zn at 1.94 to 2.00 Å", "spin_on_each_atom": {"HSE06": 0.059, "DD-PBE0": 0.059, "r²SCAN": 0.066, "PBEsol": 0.066, "PBEsol on the mesh": 0.062}, "spin_in_its_sphere_in_HSE06": {"s": 0.003, "p": 0.049}, "isotropic_a_MHz": {"HSE06": -18.6, "DD-PBE0": -18.2, "r²SCAN": -19.4, "PBEsol": -13.6, "PBEsol on the mesh": -13.2}, "core's_part_of_a_in_HSE06_MHz": 8.1, "axial_b_MHz": {"HSE06": -9.49, "DD-PBE0": -9.54, "r²SCAN": -10.7, "PBEsol": -10.2, "PBEsol on the mesh": -9.52}, "principal_values_in_HSE06_MHz": [-37.6, -9.18, -9.08], "axis_of_b_in_HSE06": "-0.50 -0.30 0.82", "quadrupole_coupling_eQVzz/h_MHz": {"HSE06": -0.94, "DD-PBE0": -0.94, "r²SCAN": -0.9, "PBEsol": -0.89, "PBEsol on the mesh": -0.92}, "η_in_HSE06": 0.27}, {"nucleus": "¹⁷O", "count": 1, "place_Å": "-1.69 -1.00 -2.59", "from_the_nearest_atom_with_the_most_spin_Å": 3.25, "neighbours": "4 Zn at 1.94 to 1.99 Å", "spin_on_each_atom": {"HSE06": 0.039, "DD-PBE0": 0.04, "r²SCAN": 0.038, "PBEsol": 0.036, "PBEsol on the mesh": 0.04}, "spin_in_its_sphere_in_HSE06": {"s": 0.002, "p": 0.034}, "isotropic_a_MHz": {"HSE06": -11.4, "DD-PBE0": -11.3, "r²SCAN": -10.5, "PBEsol": -6.66, "PBEsol on the mesh": -7.58}, "core's_part_of_a_in_HSE06_MHz": 5.64, "axial_b_MHz": {"HSE06": -6.8, "DD-PBE0": -6.87, "r²SCAN": -6.58, "PBEsol": -5.9, "PBEsol on the mesh": -6.5}, "principal_values_in_HSE06_MHz": [-25.0, -4.65, -4.59], "axis_of_b_in_HSE06": "0.69 0.38 0.62", "quadrupole_coupling_eQVzz/h_MHz": {"HSE06": -1.67, "DD-PBE0": -1.67, "r²SCAN": -1.65, "PBEsol": -1.66, "PBEsol on the mesh": -1.61}, "η_in_HSE06": 0.64}, {"nucleus": "¹⁷O", "count": 1, "place_Å": "0.01 1.92 2.83", "from_the_nearest_atom_with_the_most_spin_Å": 3.42, "neighbours": "4 Zn at 1.95 to 1.99 Å", "spin_on_each_atom": {"HSE06": 0.035, "DD-PBE0": 0.036, "r²SCAN": 0.039, "PBEsol": 0.039, "PBEsol on the mesh": 0.04}, "spin_in_its_sphere_in_HSE06": {"s": 0.002, "p": 0.03}, "isotropic_a_MHz": {"HSE06": -11.8, "DD-PBE0": -11.6, "r²SCAN": -11.9, "PBEsol": -8.69, "PBEsol on the mesh": -8.39}, "core's_part_of_a_in_HSE06_MHz": 4.85, "axial_b_MHz": {"HSE06": -5.79, "DD-PBE0": -5.82, "r²SCAN": -6.38, "PBEsol": -6.05, "PBEsol on the mesh": -6.21}, "principal_values_in_HSE06_MHz": [-23.4, -6.05, -6.01], "axis_of_b_in_HSE06": "0.03 0.59 0.81", "quadrupole_coupling_eQVzz/h_MHz": {"HSE06": -1.07, "DD-PBE0": -1.07, "r²SCAN": -1.04, "PBEsol": -1.06, "PBEsol on the mesh": -1.03}, "η_in_HSE06": 0.29}, {"nucleus": "⁶⁷Zn", "count": 1, "place_Å": "-2.03 -1.22 0.90", "from_the_nearest_atom_with_the_most_spin_Å": 2.53, "neighbours": "3 O at 1.93 to 1.94 Å and 1 Te at 2.53 Å", "spin_on_each_atom": {"HSE06": 0.035, "DD-PBE0": 0.035, "r²SCAN": 0.036, "PBEsol": 0.038, "PBEsol on the mesh": 0.035}, "spin_in_its_sphere_in_HSE06": {"s": -0.002, "p": 0.006, "d": 0.013}, "isotropic_a_MHz": {"HSE06": -9.2, "DD-PBE0": -8.96, "r²SCAN": -12.3, "PBEsol": -5.7, "PBEsol on the mesh": -6.18}, "axial_b_MHz": {"HSE06": 3.06, "DD-PBE0": 3.07, "r²SCAN": 3.45, "PBEsol": 3.31, "PBEsol on the mesh": 3.05}, "principal_values_in_HSE06_MHz": [-13.1, -11.4, -3.08], "axis_of_b_in_HSE06": "0.82 0.52 -0.23", "quadrupole_coupling_eQVzz/h_MHz": {"HSE06": 27.5, "DD-PBE0": 27.5, "r²SCAN": 26.9, "PBEsol": 26.5, "PBEsol on the mesh": 26.3}, "η_in_HSE06": 0.27}], "agreement_between_methods": {"about": "Each is against HSE06. The overlap is 1 − Σ|s − s′|/Σ(|s| + |s′|) over all atoms, and is 1 where their spins are the same. The counts and the mean are over the shells above that have a principal value of 5 MHz or more in HSE06, and the mean is of the changes' sizes, in the principal value whose axis lies nearest to that of HSE06's largest. DD-PBE0 has nearly HSE06's share of exact exchange in this host, so their agreement is little test.", "DD-PBE0": {"overlap_of_the_atoms'_spins": 0.99, "shells_with_the_same_sign_of_a": "8 of 8", "same_strongest_shell": true, "mean_change_in_the_largest_principal_value_percent": 1}, "r²SCAN": {"overlap_of_the_atoms'_spins": 0.92, "shells_with_the_same_sign_of_a": "8 of 8", "same_strongest_shell": true, "mean_change_in_the_largest_principal_value_percent": 10}, "PBEsol": {"overlap_of_the_atoms'_spins": 0.86, "shells_with_the_same_sign_of_a": "8 of 8", "same_strongest_shell": true, "mean_change_in_the_largest_principal_value_percent": 20}}, "host_crystal": {"space_group": "P6_3mc", "primitive_cell_Å": ["3.2354 0.0000 0.0000", "-1.6177 2.8020 0.0000", "0.0000 0.0000 5.2115"], "supercell_matrix": [[2, 4, -1], [1, -3, -1], [-4, -3, -1]], "nearest_image_Å": 12.4}, "run_times": ["a rough start in PBEsol or PBEsol+U, an HSE06 relaxation, and the couplings in HSE06 and then in the three other methods, and in PBEsol on a mesh, in VASP (140 atoms): 5,114 s on 32 vCPUs (AMD EPYC)."]}